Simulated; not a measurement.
{"formula": "Cd(SeH)Br", "space_group": "C2/m", "property": "band gap under pressure", "method": {"name": "r²SCAN+rVV10, from cells of slightly less and more volume with the shape and atoms relaxed, at 0 K", "program": "dft", "known_error": "In our tests of r²SCAN on nine mostly stiff crystals without moments, the gap's dE/d ln V was on average 1.0 eV from the measured one and its dE/dP 7 meV per GPa, though a soft crystal's error per GPa can be many times that."}, "notes": ["Its molecules, chains or layers are only weakly bound to one another, so the modulus, and any slope per GPa, is rough.", "The remaining notes are on the crystal's structure and ground state.", "The gap in r²SCAN+rVV10 is typically 20 to 30% too narrow, by our tests."], "caution": "Some of these results are doubtful; see the notes after them.", "values": {"gap_slope_with_pressure_meV_per_GPa": -153, "gap_slope_with_log_volume_eV": 1.49, "least_direct_gap_slope_with_log_volume_eV": 0.34, "hydrostatic_bulk_modulus_GPa": 9.8}, "structure": {"cell": {"a": 11.95, "b": 4.208, "c": 10.206, "beta": 125.62}, "sites": [["Cd", "4i", 0.1803, 0, 0.1818], ["H", "4i", 0.3052, 0, 0.5982], ["Se", "4i", 0.2006, 0, 0.6314], ["Br", "4i", 0.0747, 0, 0.8742]], "relaxed_in": "r²SCAN+rVV10", "starting_structure": "a calculated one, made by putting other elements into a structure from the Materials Project or the Crystallography Open Database and relaxing it with the learned potential PET-OMat"}, "ground_state": {"method": "r²SCAN+rVV10", "program": "dft", "energy_above_hull_meV_per_atom": 40, "band_gap_eV": 2.52, "magnetic_order": "none"}, "notes_on_the_results": {"notes": ["With 2% less and more volume (steps of 0.02 in ln V), and the shape and atoms relaxed, the pressure changes by +0.21 and −0.18 GPa, which is a bulk modulus of 9.8 GPa. Each 1% of volume changes a by 0.39%, b by 0.17% and c by 0.22%, and the angles too.", "The r²SCAN+rVV10 gap changes by −30 meV when squeezed and by +30 meV when stretched, so dE/d ln V is 1.49 eV and dE/dP is −152.6 meV per GPa.", "The least direct gap changes by −6 meV when squeezed and by +8 meV when stretched, so its dE/d ln V is 0.34 eV and its dE/dP is −35.2 meV per GPa.", "In this method a strain lowers the structure's energy, so it is mechanically unstable, and these results are for it with its symmetry kept.", "A slope of under 1 eV in the volume is within the method's error, so even its sign is unsure.", "The remaining notes are on the crystal's structure and ground state.", "The crystal's relaxation moved far from the starting structure."]}, "run_times": {"this_property": ["r²SCAN+rVV10 relaxation in a fixed cell, 9 runs (8 atoms, 200 k-points): from 5 s (1 step) to 24 s (6 steps) on 16 vCPUs, summing to 2.1 min.", "r²SCAN+rVV10 single point with band energies, 3 runs (8 atoms, 48 k-points, bands at 62 k-points): 17 to 18 s each on 4 vCPUs (Intel Xeon), summing to 52 s.", "Together these used 38 vCPU-minutes."]}}